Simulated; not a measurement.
{"formula": "Mg3RuPd2In3", "space_group": "P-62m", "property": "Mössbauer parameters", "of": {"nucleus": "99Ru"}, "method": {"name": "r²SCAN", "program": "dft", "known_error": "In our tests its isomer shifts missed 11 measured ones by 0.06 mm/s on average, of a range of 1.9."}, "notes": ["The parameters are for atoms at rest. Velocities are for the γ ray of 89.4 keV. The coupling is eQVzz, for the excited level's tabulated quadrupole moment Q of +231 mb (Stone, IAEA, INDC(NDS)-0833, 2021).", "The isomer shift is against Ru metal, from the density at the nucleus by a straight line that is fitted to the measured shifts of 11 sites. Four of those are complex ions, which we calculated in salts of our own choice. We haven't compared this nucleus's calculated couplings with measured ones.", "Spin–orbit coupling is left out, which can move the gradients at and beside In. In our tests it moved some heavy elements' by next to nothing, and Bi's in Bi₂Se₃ by over half."], "values": {"sites": {"Ru": {"isomer_shift_mm_per_s": -0.56, "quadrupole_coupling_mm_per_s": 0.05, "Vzz_1e21_V_per_m2": 0.68, "asymmetry": 0, "Vzz_axis": "along c"}}}, "structure": {"cell": {"a": 7.643, "c": 3.292}, "sites": [["Mg", "3f", 0.3854, 0, 0], ["Ru", "1a", 0, 0, 0], ["Pd", "2d", "1/3", "2/3", 0.5], ["In", "3g", 0.7189, 0, 0.5]], "relaxed_in": "r²SCAN", "starting_structure": "a calculated one from the Alexandria database"}, "ground_state": {"method": "r²SCAN", "program": "dft", "energy_above_hull_meV_per_atom": 64, "magnetic_order": "none"}, "notes_on_the_results": {"notes": ["By Löwdin's projections, Ru's d orbitals hold 7.76 electrons, and dxy + dx²−y² − (dxz + dyz)/2 − dz² is +0.18, with z along the axis of Vzz. These counts move charge from anions to cations, so they compare only between sites with like neighbours, and to about 0.03 electron. A positive imbalance makes Vzz more positive, but uneven p orbitals, which aren't counted, often outweigh it."]}, "run_times": {"this_property": ["r²SCAN single point with electric field gradients (9 atoms, 3,025 k-points): 24 s on 16 vCPUs (AMD EPYC).", "r²SCAN single point with electric field gradients (9 atoms, 1,539 k-points): 40 s on 4 vCPUs (Intel Xeon).", "r²SCAN single point (9 atoms, 735 k-points): 40 s on 4 vCPUs (Intel Xeon).", "Together these used 12 vCPU-minutes."]}}